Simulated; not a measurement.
{"formula": "ZrRuRhIn", "space_group": "F-43m", "property": "orbital make-up of the electronic states", "method": {"name": "r²SCAN, with Löwdin's projections of the states", "program": "our DFT code", "known_error": "In our tests on 61 crystals, our DFT code and VASP agreed within 0.05 eV on a centre and 1 point on a share nine times in ten, but another choice of orbitals often changes a share by 10 to 60% of itself, and typically moves a centre by 0.1 eV, or by 0.3 for an early metal's d and 0.7 for a metal's p."}, "notes": ["Our DFT code projects the states on free atoms' orbitals, made orthogonal by Löwdin's method, and our own script averages over energy, so counts and shares are approximate.", "A shell's centre is the mean energy of the middle 80% of its filled states, over all its element's atoms, and its marks are the means around their 10% and 90% points. Its count includes its share of the bonds, so a formally empty shell has one too.", "Energies are from the Fermi level, and states are counted down to −12 eV, or −17 for Zr 4d, In 5s and In 5p. A shell may have gaps between its marks, so its centre is a mean and needn't be a level. Weight in a distant band can pull a mark far out, and the centre too.", "Densities of states are of both spins, and are converged to about 5%, except beside narrow peaks and in dips. Those at the Fermi level are averaged over about 0.1 eV, so beside a steep edge they take in its tail.", "The rest of the states lies in shells that aren't named, such as most elements' outer s, or in no orbital, as between the atoms. Most metals' empty p shells aren't projected on, so their neighbours' counts and shares take in part of that weight.", "These states are calculated without spin–orbit coupling, which would split In 5p."], "structure": {"cell": {"a": 6.449}, "sites": [["Zr", "4a", 0, 0, 0], ["Ru", "4c", 0.25, 0.25, 0.25], ["Rh", "4d", 0.75, 0.75, 0.75], ["In", "4b", 0.5, 0.5, 0.5]], "relaxed_in": "r²SCAN", "starting_structure": "a calculated one from the Alexandria database"}, "values": {"filled_shells": {"Zr 4d": {"electrons_per_atom": 2.8, "centre_eV": -3.0, "lower_mark_eV": -5.5, "upper_mark_eV": -1.1}, "Ru 4d": {"electrons_per_atom": 7.5, "centre_eV": -2.28, "lower_mark_eV": -4.2, "upper_mark_eV": -1.2}, "Rh 4d": {"electrons_per_atom": 8.3, "centre_eV": -3.04, "lower_mark_eV": -4.4, "upper_mark_eV": -1.5}, "In 5s": {"electrons_per_atom": 1.1, "centre_eV": -6.75, "lower_mark_eV": -8.0, "upper_mark_eV": -1.9}, "In 5p": {"electrons_per_atom": 2.2, "centre_eV": -3.51, "lower_mark_eV": -5.2, "upper_mark_eV": -1.1}}, "states_at_the_fermi_level_per_eV_per_atom": 0.091, "mean_states_per_eV_per_atom_in_ranges_from_the_fermi_level": {"−1.5 to 0 eV": 0.59, "−0.3 to 0 eV": 0.052, "0 to 0.3 eV": 0.2, "0 to 1.5 eV": 0.64}, "shares_at_the_fermi_level_percent": {"Ru 4d": 42, "Rh 4d": 29, "Zr 4d": 18, "In 5p": 8, "the rest": 3}, "states_at_the_fermi_level_per_eV_per_atom_of_its_element": {"Zr 4d": 0.066, "Ru 4d": 0.15, "Rh 4d": 0.11, "In 5s": 0.0, "In 5p": 0.03}}, "ground_state": {"method": "r²SCAN", "program": "our DFT code", "energy_above_hull_meV_per_atom": 0, "magnetic_order": "none"}, "notes_on_the_results": {"notes": ["Within 1.5 eV of the Fermi level the density of states, per eV and atom and averaged over about 0.1 eV, is highest (1.32) at −1.20 eV. Within 1.5 eV of the Fermi level it is lowest (0.046) at −0.15 eV."]}, "run_times": {"this_property": ["Our DFT code, r²SCAN single point with density of states (4 atoms, 10×10×10 k-mesh, 18×18×18 k-mesh for the density of states): 18 s on 4 vCPUs (AMD EPYC)."]}}